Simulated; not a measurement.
{"material": "amorphous Al₈₀B₂₀ oxide", "family": "silicate glasses and oxynitrides", "design": {"base": "Al", "second": "B", "second_percent": 20, "third": null, "third_percent": 0, "fourth": null, "fourth_percent": 0, "nitrogen": 0}, "nominal_atomic_percent": {"Al": 32.0, "B": 8.0, "O": 60.0}, "method": "One cell of this glass, which learned potentials quenched from the melt and DFT then relaxed. One cell's values scatter about the glass's. Springs kept the hot anions from pairing. So fast a quench leaves more disorder than a real glass has, and the composition may really crystallise or unmix. VASP then calculated the cells in r²SCAN+rVV10 at one k-point, without spin. A cell counts as relaxed if no force is over 0.15 eV/Å. A learned potential proposes how the ions follow a strain or a field, and directions in which it slides are pinned. That can leave one cell's modulus a fifth too high. The moduli are Voigt's averages, an upper bound. Neighbours are counted within 1.32 times the cation's usual distance to its three nearest anions, and their means are over the cations. The mean bond length averages each kind of bond's median. The formation energy is from the elements' crystals and molecules, whose runs had their own cutoff and k-meshes, with no correction. The electrons' responses are plain r²SCAN's. The spectrum is of independent electrons on a finer mesh, with the empty bands raised by HSE06's shift. Tauc's line is fitted where α is 30,000 to 200,000 per cm, and no gap is given where it ends well below the cells' lowest transitions. The index is at 633 nm, from ε∞ in a finite field, with that spectrum's dispersion.", "check_against_measurements": {"summary": "Against measurements on dense films and bulk glasses of oxides and oxynitrides, this method's mean error, and its root-mean-square error in a change, were: density 1% low and 5% (45 cases); Young's modulus 18% low and 21% (29 cases); index 1% high and 3% (34 cases); dielectric constant κ 3% low and 37% (76 cases); Tauc gap 13% low and 23% (31 cases, and 1 with no value). Over amorphous materials of all sorts, they were 1% high and 2% for 50 bond lengths, and 1% high and 13% for 53 coordination numbers. No formation energy or thermal conductivity was compared.", "properties": {"density": {"bar": "met", "least_change_taken_as_resolved": "12%"}, "Young's modulus": {"bar": "missed, with an error in a change of 21% (23% among films), against a bar of 11% and 64% for predicting no change", "least_change_taken_as_resolved": "26%"}, "refractive index": {"bar": "missed, with an error in a change of 4.1% among films, against a bar of 3.5% and 19% for predicting no change", "least_change_taken_as_resolved": "7%"}, "dielectric constant κ": {"bar": "missed, with an error in a change of 37% (45% among films), against a bar of 15% and 90% for predicting no change", "least_change_taken_as_resolved": "45%"}, "Tauc gap": {"bar": "missed, with an error in a change of 23%, against a bar of 9% and 39% for predicting no change", "least_change_taken_as_resolved": "26%"}, "mean bond length": {"bar": "missed, with an error in a change of 2.7% among films, against a bar of 2% and 22% for predicting no change", "least_change_taken_as_resolved": "4%"}, "mean coordination number": {"bar": "missed, with an error in a change of 13% (15% among films), against a bar of 10% and 69% for predicting no change", "least_change_taken_as_resolved": "17%"}}}, "atoms_in_the_cell": {"Al": 32, "B": 8, "O": 60}, "density_g_per_cm3": 3.18, "youngs_modulus_gpa": 168.966, "mean_coordination": 4.45, "mean_bond_length_angstrom": 1.767, "formation_energy_ev_per_atom": -3.084, "bulk_modulus_gpa": 131.289, "shear_modulus_gpa": 65.72, "failures": [], "structure_from_the_learned_potential": {"cubic_cell_side_angstrom": 10.006, "positions_angstrom": {"Al": [[4.484, 7.982, 5.924], [5.914, 7.888, 8.549], [9.039, 0.365, 0.434], [6.026, 0.706, 9.586], [4.987, 2.723, 7.922], [3.298, 7.357, 9.02], [5.287, 2.092, 4.775], [9.726, 0.986, 5.636], [0.219, 7.102, 1.145], [0.937, 2.334, 0.353], [5.418, 9.604, 4.115], [6.97, 0.305, 2.264], [4.483, 4.883, 5.82], [2.442, 8.335, 3.166], [6.208, 4.035, 3.006], [2.238, 9.916, 0.538], [8.452, 7.525, 8.695], [4.747, 6.809, 3.272], [0.565, 3.099, 3.667], [0.841, 8.496, 8.548], [7.23, 5.085, 6.981], [3.811, 3.092, 1.042], [0.192, 0.04, 3.012], [8.407, 8.069, 3.295], [9.912, 7.929, 5.568], [6.734, 6.617, 1.279], [8.849, 2.35, 7.79], [3.117, 0.721, 7.68], [9.74, 4.763, 8.956], [1.627, 3.463, 7.301], [6.894, 3.253, 0.375], [6.658, 0.354, 6.769]], "B": [[2.022, 9.177, 5.867], [1.873, 5.847, 7.172], [8.911, 3.672, 1.677], [4.636, 8.753, 1.078], [2.687, 1.272, 3.936], [2.399, 5.527, 2.083], [8.937, 5.325, 4.738], [4.855, 4.958, 9.708]], "O": [[6.596, 2.371, 8.84], [4.463, 8.559, 9.648], [7.219, 6.758, 7.58], [3.343, 9.147, 1.698], [8.409, 4.09, 7.907], [8.626, 9.671, 2.144], [5.637, 1.768, 6.433], [1.943, 0.151, 3.626], [1.769, 7.976, 0.026], [2.208, 2.531, 3.981], [3.129, 4.383, 1.952], [2.973, 6.551, 2.883], [7.814, 4.844, 5.334], [1.18, 5.692, 1.556], [6.654, 9.563, 8.333], [6.174, 5.029, 0.155], [8.465, 6.927, 1.914], [1.919, 10.001, 8.738], [9.741, 1.582, 3.978], [3.091, 2.438, 7.185], [9.012, 6.76, 4.601], [3.278, 9.378, 6.403], [4.016, 1.02, 4.244], [4.105, 8.411, 4.062], [6.106, 5.73, 2.779], [2.667, 1.81, 0.688], [6.392, 1.147, 3.755], [5.514, 2.999, 1.674], [0.275, 2.48, 6.651], [5.131, 3.778, 4.452], [9.595, 6.404, 9.508], [0.675, 0.619, 1.231], [4.555, 7.387, 7.565], [5.857, 9.16, 5.782], [8.597, 4.012, 0.388], [9.349, 8.906, 9.537], [4.511, 1.07, 8.696], [1.097, 0.059, 6.268], [1.141, 3.621, 9.112], [4.806, 6.402, 5.085], [2.045, 7.089, 7.719], [7.047, 7.587, 9.855], [1.691, 8.029, 5.165], [9.534, 1.677, 9.292], [2.835, 5.0, 6.588], [9.269, 9.249, 4.579], [0.72, 8.269, 2.532], [5.168, 7.57, 1.673], [5.561, 9.925, 1.17], [4.366, 3.671, 9.421], [9.99, 4.588, 4.317], [7.888, 3.625, 2.561], [3.983, 5.94, 9.686], [5.564, 4.355, 7.106], [6.724, 8.7, 3.318], [0.706, 5.16, 7.302], [9.627, 8.004, 7.282], [0.18, 3.17, 1.876], [7.467, 1.322, 0.807], [8.263, 1.054, 6.666]]}}, "structure_relaxed_by_dft": {"cubic_cell_side_angstrom": 9.99, "positions_angstrom": {"Al": [[4.482, 7.971, 5.92], [5.892, 7.877, 8.545], [9.025, 0.37, 0.43], [6.009, 0.715, 9.577], [4.97, 2.718, 7.916], [3.283, 7.346, 9.011], [5.288, 2.09, 4.779], [9.707, 0.985, 5.616], [0.22, 7.091, 1.139], [0.942, 2.331, 0.345], [5.412, 9.589, 4.108], [6.966, 0.304, 2.264], [4.476, 4.877, 5.811], [2.433, 8.315, 3.177], [6.199, 4.022, 3.004], [2.236, 9.898, 0.535], [8.427, 7.519, 8.679], [4.742, 6.795, 3.274], [0.574, 3.096, 3.656], [0.83, 8.473, 8.54], [7.214, 5.072, 6.972], [3.807, 3.076, 1.046], [0.198, 0.044, 2.997], [8.406, 8.058, 3.284], [9.897, 7.915, 5.557], [6.723, 6.601, 1.283], [8.851, 2.345, 7.77], [3.099, 0.725, 7.663], [9.722, 4.76, 8.935], [1.628, 3.468, 7.275], [6.898, 3.248, 0.388], [6.652, 0.351, 6.768]], "B": [[2.023, 9.171, 5.852], [1.861, 5.851, 7.151], [8.914, 3.683, 1.667], [4.625, 8.738, 1.087], [2.691, 1.266, 3.93], [2.393, 5.51, 2.084], [8.919, 5.314, 4.727], [4.841, 4.953, 9.697]], "O": [[6.569, 2.373, 8.843], [4.445, 8.547, 9.639], [7.204, 6.744, 7.567], [3.331, 9.134, 1.707], [8.395, 4.077, 7.887], [8.617, 9.652, 2.136], [5.641, 1.769, 6.433], [1.941, 0.144, 3.625], [1.759, 7.962, 0.037], [2.212, 2.528, 3.977], [3.126, 4.367, 1.953], [2.967, 6.535, 2.889], [7.79, 4.833, 5.322], [1.175, 5.681, 1.551], [6.645, 9.547, 8.332], [6.163, 5.019, 0.166], [8.456, 6.909, 1.909], [1.911, 9.98, 8.725], [9.727, 1.583, 3.957], [3.094, 2.442, 7.163], [8.994, 6.75, 4.594], [3.28, 9.367, 6.39], [4.023, 1.016, 4.232], [4.1, 8.399, 4.061], [6.096, 5.716, 2.783], [2.666, 1.8, 0.684], [6.394, 1.152, 3.755], [5.504, 2.987, 1.676], [0.28, 2.482, 6.624], [5.122, 3.772, 4.448], [9.59, 6.406, 9.48], [0.675, 0.617, 1.229], [4.54, 7.371, 7.556], [5.857, 9.145, 5.776], [8.601, 4.023, 0.376], [9.33, 8.89, 9.526], [4.497, 1.059, 8.676], [1.1, 0.071, 6.253], [1.14, 3.618, 9.084], [4.81, 6.394, 5.082], [2.03, 7.093, 7.711], [7.029, 7.566, 9.843], [1.69, 8.015, 5.145], [9.526, 1.674, 9.274], [2.827, 4.999, 6.567], [9.26, 9.237, 4.567], [0.713, 8.253, 2.53], [5.158, 7.554, 1.679], [5.556, 9.913, 1.174], [4.349, 3.66, 9.411], [9.973, 4.578, 4.303], [7.872, 3.626, 2.536], [3.963, 5.929, 9.676], [5.549, 4.347, 7.102], [6.72, 8.688, 3.312], [0.693, 5.161, 7.277], [9.606, 7.997, 7.268], [0.196, 3.164, 1.869], [7.464, 1.328, 0.811], [8.254, 1.049, 6.656]]}}, "run_times": ["melt and quench on the learned potential PET-MAD-S 1.6, 4 runs (100 atoms): 6,317 to 7,640 s each on 4 vCPUs (AMD EPYC).", "r²SCAN+rVV10 relaxation in VASP, 6 runs (100 atoms): 160 to 390 s each on 16 vCPUs (AMD EPYC, Intel Xeon).", "r²SCAN response to a field in VASP, 4 runs (100 atoms): 339 to 962 s each on 16 vCPUs (AMD EPYC, Intel Xeon).", "r²SCAN+rVV10 force constants in VASP, 4 runs (100 atoms): 320 to 646 s each on 16 vCPUs (AMD EPYC, Intel Xeon).", "r²SCAN+rVV10 elastic constants in VASP, 6 runs (100 atoms): 412 to 777 s each on 16 vCPUs (AMD EPYC, Intel Xeon).", "HSE06 levels in VASP, 4 runs (100 atoms): 80 to 112 s each on 16 vCPUs (AMD EPYC, Intel Xeon).", "r²SCAN optical spectrum in VASP, 4 runs (100 atoms): 233 to 402 s each on 16 vCPUs (AMD EPYC, Intel Xeon).", "melt and quench on the learned potential PET-MAD-S 1.6 (with VASP's single points, to correct its pressure), 2 runs (100 atoms): 4,988 to 5,080 s each on 4 vCPUs (Intel Xeon)."]}